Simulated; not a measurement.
{"material": "amorphous Ta₀.₈La₀.₂O₂.₃ on Ge", "family": "amorphous insulators on silicon, germanium and other cubic channels", "design": {"channel": "Ge", "host": "Ta", "guest": "La", "share": 0.2, "nitrogen": 0}, "what": "one cell of amorphous Ta₀.₈La₀.₂O₂.₃", "formula": "La6Ta24O69", "method": "Quenched from the melt with the learned potential PET-MAD, which also gave the vibrations, and relaxed with its cell in r²SCAN (our DFT code). The gap with vibrations is from one snapshot, so its difference from the gap at rest is noisy. A gap is at Γ. It passes over one filled level for every 20 anions, and up to as many empty ones that are spread over fewer than ten atoms. The optical permittivity is from r²SCAN in VASP.", "check_against_measurements": {"summary": "This method failed its check, against internal photoemission from one group on 12 channels and photoemission from seven groups on silicon. Between channels, a change in the insulator's conduction edge over the channel's valence edge was 0.68 eV off (root mean square), where 0.5 was allowed and predicting no change gives 0.70. A change of insulator was 0.69 eV off for electrons, against 0.64, and 0.87 for holes, against 0.92. Without silica, both were about twice as far off as predicting no change. Against internal photoemission, the conduction edges of insulators other than silica lay 0.5 eV too low on silicon, on average, and 0.5 eV too high on germanium. Barriers for holes were 0.7 eV too high on average, and Al₂O₃'s and HfO₂'s on silicon 0.9 to 2.3 eV too high. Nine of the alloy channels weren't compared, SiGe among them. The channel's gap, which the barrier for electrons subtracts, is unchecked, as are the density, the permittivity and the bonds.", "properties": {}}, "caveats": ["By our own rule, a cell is partly crystallised if its cations' strongest Bragg peak is over half a perfect crystal's. Glassy ones have 0.15 to 0.4 of it, and some lie between.", "The hybrid's gaps of these glasses can miss those of real films by about 2 eV either way. Silica's is 9.9 eV against a measured 8.9 (Afanas'ev and Stesmans, 2000)."], "quench_ps": 14.4, "partly_crystallised": false, "density_g_cm3": 7.257, "optical_permittivity_zz": 4.268, "gap_ev": {"r2scan": 4.028, "hse06": 5.091, "dielectric_dependent_pbe0": 5.716, "dielectric_dependent_pbe0_with_vibrations": 5.325}, "cations": {"La": {"anions_around": 7.667, "median_bond_angstrom": 2.496}, "Ta": {"anions_around": 5.542, "median_bond_angstrom": 1.967}}, "largest_force_left_ev_angstrom": 0.026, "structure_from_learned_potential": {"lattice_angstrom": [[11.316, 0.0, 0.0], [0.0, 11.316, 0.0], [0.0, 0.0, 11.316]], "sites_fractional": [["O", 0.5844, 0.9844, 0.1939], ["Ta", 0.4658, 0.9771, 0.8487], ["Ta", 0.4941, 0.1084, 0.5671], ["O", 0.8617, 0.4078, 0.889], ["O", 0.9209, 0.72, 0.549], ["O", 0.7861, 0.8525, 0.2595], ["O", 0.3394, 0.2225, 0.2913], ["La", 0.0091, 0.2888, 0.7722], ["O", 0.1885, 0.1665, 0.0417], ["O", 0.299, 0.6638, 0.0399], ["Ta", 0.3519, 0.6731, 0.5618], ["O", 0.6508, 0.4158, 0.4697], ["O", 0.2805, 0.5625, 0.8447], ["O", 0.8382, 0.3102, 0.15], ["O", 0.9914, 0.4068, 0.3098], ["Ta", 0.2085, 0.5156, 0.0196], ["O", 0.0506, 0.5222, 0.5051], ["O", 0.8844, 0.1208, 0.8632], ["Ta", 0.2494, 0.2506, 0.4615], ["O", 0.6355, 0.1983, 0.5752], ["O", 0.5561, 0.2541, 0.1495], ["Ta", 0.8548, 0.7494, 0.3911], ["O", 0.0873, 0.6437, 0.9787], ["O", 0.3086, 0.3781, 0.025], ["Ta", 0.8915, 0.9948, 0.2603], ["O", 0.6182, 0.7744, 0.0619], ["O", 0.4809, 0.4197, 0.3052], ["O", 0.005, 0.4974, 0.7351], ["Ta", 0.2967, 0.2346, 0.9269], ["O", 0.488, 0.1011, 0.7333], ["Ta", 0.6865, 0.9262, 0.0736], ["O", 0.0744, 0.9447, 0.8003], ["O", 0.7058, 0.7567, 0.4654], ["O", 0.73, 0.517, 0.6902], ["O", 0.1345, 0.168, 0.3828], ["O", 0.838, 0.8904, 0.9731], ["O", 0.7028, 0.4947, 0.2366], ["Ta", 0.7048, 0.4844, 0.859], ["O", 0.5418, 0.9525, 0.5576], ["O", 0.1887, 0.6955, 0.6299], ["O", 0.1572, 0.5175, 0.1793], ["Ta", 0.9081, 0.959, 0.8397], ["La", 0.9631, 0.2396, 0.4582], ["O", 0.0348, 0.1186, 0.6425], ["O", 0.2076, 0.9412, 0.2933], ["Ta", 0.1228, 0.5146, 0.3475], ["Ta", 0.173, 0.0406, 0.6807], ["O", 0.6748, 0.3181, 0.796], ["Ta", 0.9616, 0.5644, 0.8989], ["O", 0.1424, 0.3062, 0.5705], ["O", 0.6206, 0.0216, 0.9585], ["Ta", 0.6955, 0.3499, 0.6285], ["O", 0.3009, 0.1092, 0.5697], ["O", 0.6547, 0.4123, 0.0122], ["Ta", 0.4865, 0.441, 0.474], ["O", 0.1585, 0.681, 0.3715], ["O", 0.3721, 0.3398, 0.8078], ["O", 0.5698, 0.8718, 0.7882], ["O", 0.5, 0.0808, 0.3838], ["O", 0.8482, 0.085, 0.3829], ["Ta", 0.5686, 0.4331, 0.1636], ["Ta", 0.1685, 0.8466, 0.4137], ["O", 0.4082, 0.8551, 0.9662], ["Ta", 0.4596, 0.1368, 0.2319], ["O", 0.1967, 0.1758, 0.8015], ["La", 0.6887, 0.7488, 0.6857], ["O", 0.8195, 0.9044, 0.7183], ["Ta", 0.4494, 0.731, 0.0803], ["La", 0.7372, 0.218, 0.9921], ["O", 0.414, 0.1285, 0.9472], ["La", 0.2107, 0.7836, 0.8734], ["Ta", 0.1895, 0.0261, 0.1353], ["Ta", 0.0345, 0.6293, 0.6346], ["O", 0.5288, 0.4291, 0.6458], ["O", 0.7963, 0.6264, 0.8809], ["O", 0.1632, 0.9085, 0.0342], ["O", 0.4937, 0.5646, 0.1044], ["Ta", 0.408, 0.4916, 0.7622], ["O", 0.3103, 0.9509, 0.7715], ["O", 0.2461, 0.4203, 0.3911], ["Ta", 0.8661, 0.4601, 0.2013], ["O", 0.9086, 0.5427, 0.0712], ["O", 0.0881, 0.4281, 0.9357], ["O", 0.3317, 0.8162, 0.4669], ["O", 0.0306, 0.052, 0.1954], ["La", 0.5445, 0.8673, 0.3702], ["O", 0.8932, 0.6138, 0.3152], ["O", 0.4662, 0.614, 0.4509], ["O", 0.446, 0.6926, 0.6877], ["O", 0.5422, 0.5453, 0.8509], ["O", 0.9861, 0.8656, 0.363], ["O", 0.3595, 0.0318, 0.1526], ["O", 0.4232, 0.2822, 0.501], ["O", 0.9966, 0.705, 0.7872], ["O", 0.334, 0.5042, 0.5971], ["O", 0.8577, 0.316, 0.6174], ["O", 0.7983, 0.0534, 0.1329], ["O", 0.4234, 0.7811, 0.2272], ["O", 0.1395, 0.9251, 0.5571]]}, "structure_after_r2scan": {"lattice_angstrom": [[11.311, 0.218, 0.186], [0.218, 11.104, -0.001], [0.186, -0.001, 11.448]], "sites_fractional": [["O", 0.5905, 0.9793, 0.2004], ["Ta", 0.4752, 0.9701, 0.8499], ["Ta", 0.5071, 0.1047, 0.5688], ["O", 0.8577, 0.4168, 0.8795], ["O", 0.9179, 0.734, 0.5347], ["O", 0.8051, 0.8481, 0.2364], ["O", 0.3505, 0.2334, 0.295], ["La", 0.0135, 0.2948, 0.7734], ["O", 0.186, 0.1773, 0.0472], ["O", 0.2934, 0.6605, 0.045], ["Ta", 0.3385, 0.6743, 0.5675], ["O", 0.6607, 0.4198, 0.4771], ["O", 0.2673, 0.5572, 0.8493], ["O", 0.8587, 0.3023, 0.1222], ["O", 0.9873, 0.3864, 0.3139], ["Ta", 0.1922, 0.5176, 0.0193], ["O", 0.0284, 0.5194, 0.5073], ["O", 0.8971, 0.1211, 0.869], ["Ta", 0.2598, 0.2561, 0.4655], ["O", 0.643, 0.1992, 0.5772], ["O", 0.5658, 0.2484, 0.1577], ["Ta", 0.8645, 0.7503, 0.374], ["O", 0.0753, 0.655, 0.9555], ["O", 0.3031, 0.3844, 0.0227], ["Ta", 0.8889, 0.0049, 0.25], ["O", 0.6149, 0.7682, 0.0715], ["O", 0.489, 0.4284, 0.3158], ["O", 0.0255, 0.507, 0.745], ["Ta", 0.2929, 0.2366, 0.9273], ["O", 0.4994, 0.0927, 0.7326], ["Ta", 0.6924, 0.9139, 0.0748], ["O", 0.0825, 0.9301, 0.7921], ["O", 0.712, 0.753, 0.4411], ["O", 0.7268, 0.5243, 0.696], ["O", 0.1562, 0.1578, 0.3948], ["O", 0.8385, 0.886, 0.9617], ["O", 0.7172, 0.4763, 0.2399], ["Ta", 0.6908, 0.4928, 0.8622], ["O", 0.5679, 0.9466, 0.556], ["O", 0.1707, 0.6997, 0.6313], ["O", 0.1327, 0.5219, 0.1787], ["Ta", 0.916, 0.9582, 0.8325], ["La", 0.9735, 0.2165, 0.466], ["O", 0.0395, 0.1189, 0.6527], ["O", 0.2076, 0.9329, 0.2842], ["Ta", 0.1018, 0.5151, 0.3475], ["Ta", 0.1849, 0.04, 0.6824], ["O", 0.6763, 0.3181, 0.798], ["Ta", 0.9435, 0.5716, 0.8981], ["O", 0.1473, 0.3073, 0.5751], ["O", 0.6166, 0.0076, 0.9614], ["Ta", 0.7014, 0.3512, 0.6341], ["O", 0.3137, 0.1093, 0.5795], ["O", 0.6535, 0.4104, 0.0141], ["Ta", 0.497, 0.4463, 0.481], ["O", 0.1509, 0.6802, 0.3813], ["O", 0.3661, 0.3363, 0.803], ["O", 0.5759, 0.8579, 0.7827], ["O", 0.4887, 0.0698, 0.3904], ["O", 0.8348, 0.097, 0.3702], ["Ta", 0.5787, 0.4261, 0.1722], ["Ta", 0.1624, 0.8504, 0.4107], ["O", 0.412, 0.8475, 0.9634], ["Ta", 0.4648, 0.1308, 0.2369], ["O", 0.1963, 0.1718, 0.8069], ["La", 0.7208, 0.7682, 0.6651], ["O", 0.8235, 0.9362, 0.7091], ["Ta", 0.4442, 0.7238, 0.0837], ["La", 0.7349, 0.2122, 0.983], ["O", 0.4129, 0.1277, 0.9448], ["La", 0.2282, 0.7827, 0.8742], ["Ta", 0.1907, 0.0335, 0.137], ["Ta", 0.0217, 0.6313, 0.6318], ["O", 0.5302, 0.4306, 0.652], ["O", 0.7714, 0.6294, 0.9041], ["O", 0.1667, 0.9198, 0.0323], ["O", 0.4965, 0.5599, 0.1166], ["Ta", 0.399, 0.4923, 0.7625], ["O", 0.3185, 0.9513, 0.772], ["O", 0.2294, 0.4205, 0.3882], ["Ta", 0.8793, 0.4445, 0.192], ["O", 0.9052, 0.5469, 0.0692], ["O", 0.0784, 0.4262, 0.9442], ["O", 0.3262, 0.8144, 0.4663], ["O", 0.0315, 0.0687, 0.204], ["La", 0.534, 0.853, 0.3727], ["O", 0.9191, 0.6081, 0.3072], ["O", 0.4777, 0.6247, 0.4713], ["O", 0.4042, 0.695, 0.7064], ["O", 0.5237, 0.5428, 0.8583], ["O", 0.9849, 0.8779, 0.3587], ["O", 0.3608, 0.0383, 0.1545], ["O", 0.4318, 0.285, 0.504], ["O", 0.9294, 0.7051, 0.7657], ["O", 0.3317, 0.5021, 0.594], ["O", 0.8641, 0.3167, 0.6184], ["O", 0.7969, 0.0536, 0.1218], ["O", 0.4129, 0.7811, 0.2264], ["O", 0.1433, 0.9371, 0.5509]]}, "run_times": ["r²SCAN and HSE06 on the channel's crystal in our DFT code (8 atoms): 44 s on 16 vCPUs (Intel Xeon).", "melt, quench and vibrations of the glass with PET-MAD, 6 runs (99 atoms): 1,501 to 2,446 s each on 4 vCPUs (AMD EPYC).", "r²SCAN relaxation of the glass in our DFT code, 6 runs (99 atoms): 170 to 598 s each on 16 vCPUs (AMD EPYC, Intel Xeon).", "levels of the glass in our DFT code, once with HSE06 and twice with dielectric-dependent PBE0, 6 runs (99 atoms): 294 to 474 s each on 16 vCPUs (AMD EPYC, Intel Xeon).", "melt and quench of the insulator on the channel with PET-MAD, 10 runs (223 atoms): 635 to 1,416 s each on 16 vCPUs (AMD EPYC, Intel Xeon).", "r²SCAN relaxation of the stack in our DFT code, 10 runs (223 atoms): 253 to 836 s each on 16 vCPUs (AMD EPYC, Intel Xeon)."]}